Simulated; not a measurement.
{"formula": "MnRh6Ga5", "space_group": "Cmmm", "property": "plasma frequency and Fermi velocity", "method": {"name": "r²SCAN", "program": "The DFT code and BoltzTraP2 26.3.1", "known_error": "In our tests on 28 metals, its plasma frequencies missed the measured ones by 13% in the median and were mostly too high, most of all in the magnets Fe and FeSn, at 1.7 and 2.6 times the measured."}, "notes": ["BoltzTraP2 interpolated the bands from 220 irreducible k-points. The sums over the Fermi surface are at 300 K, without spin–orbit coupling. The plasma frequency is Drude's, unscreened. All electrons are taken to have one mean free path λ, which isn't calculated. Correlations that make electrons heavier are left out.", "These are the figures of the magnetic order that is given, and can change much with that order.", "The remaining notes are on the crystal's structure and ground state.", "r²SCAN can give a metal moments that are too large, or that the real one lacks, and can choose the wrong order."], "values": {"plasma_frequency_eV": 4.09, "rms_fermi_velocity_1e5_m_per_s": 7.1, "resistivity_times_mean_free_path_1e-16_ohm_m2": 22.8, "lowest_plasma_frequency_eV": 3.72, "highest_plasma_frequency_eV": 4.47, "resistivity_times_mean_free_path_along_best_axis_1e-16_ohm_m2": 18.9, "resistivity_times_mean_free_path_along_worst_axis_1e-16_ohm_m2": 27.0, "spin_polarisation_of_current_percent": 23}, "structure": {"cell": {"a": 4.248, "b": 12.748, "c": 6.016}, "sites": [["Mn", "2a", 0, 0, 0], ["Rh", "4l", 0, 0.5, 0.258], ["Rh", "8n", 0, 0.1697, 0.2515], ["Ga", "2d", 0, 0, 0.5], ["Ga", "4i", 0, 0.3384, 0], ["Ga", "4j", 0, 0.3336, 0.5]], "relaxed_in": "r²SCAN", "starting_structure": "a calculated one from the Alexandria database"}, "ground_state": {"method": "r²SCAN", "program": "dft", "energy_above_hull_meV_per_atom": 0, "magnetic_order": "ferromagnetic"}, "notes_on_the_results": {"notes": ["The plasma frequency is 4.47 eV along a, 4.04 along b and 3.72 along c, with a root mean square of 4.09.", "The resistivity times λ is 18.9 × 10⁻¹⁶ Ω m² along a, 23.9 along b and 27.0 along c, with a harmonic mean of 22.8.", "The mean plasma frequency is 3.20 eV for the majority spin and 2.54 eV for the minority spin, which add in squares. In these sums the two spins have 0.09 and 0.08 states per eV and atom, with root-mean-square velocities of 7.49 and 6.59 × 10⁵ m/s. With one relaxation time, the current's spin polarisation is 23%, in favour of the majority spin."]}, "run_times": {"this_property": ["r²SCAN single point with band energies, 3 runs (12 atoms, 640 k-points, spin-polarised): from 25 s (bands at 220 k-points) to 43 s (bands at 320 k-points) on 16 vCPUs (AMD EPYC), summing to 95 s.", "BoltzTraP2, band interpolation and Boltzmann transport, 2 runs (12 atoms, 14 bands): 14 s (88 irreducible k-points) and 17 s (220 irreducible k-points) on 4 vCPUs (AMD EPYC).", "Together these used 27 vCPU-minutes."]}}